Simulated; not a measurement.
{"formula": "CuFe2Cl6", "space_group": "Cc", "property": "effective masses", "method": {"name": "r²SCAN+U+rVV10 without spin–orbit coupling or phonons, as the bare bands' conductivity masses, averaged over each edge's carriers at 300 K", "program": "The DFT code and BoltzTraP2 26.3.1"}, "notes": ["A carrier's mass is the harmonic mean over directions.", "The distance to the next band is the least at one k-point, among the states within 0.1 eV of the edge.", "The moments are held in their order, which a real crystal may have lost at 300 K. Another order, even of nearly the same energy, can halve or double a heavy mass.", "Values are capped at 50 mₑ. A heavier mass is only rough, and the interpolation's noise can make it far too light.", "These masses can depend strongly on the U, and with the same U two codes differed by a quarter in one of our tests. Real carriers in such a crystal may hop as small polarons, which are left out.", "Coordinates of k are in the reciprocal axes of the conventional cell.", "The remaining notes are on the crystal's structure and ground state.", "r²SCAN binds monovalent Cu in halides too weakly against divalent Cu and the metal, by 0.3 to 0.5 eV for each Cu atom in our tests against measurement. So it makes the real CuCl, CuBr and CuI unstable, and halides with less Cu too stable.", "r²SCAN+U+rVV10 can choose the wrong magnetic order, or give one to a crystal that really has none.", "With a U, an order of the d orbitals can distort a crystal far more than it really does."], "caution": "Some of these results are doubtful; see the notes after them.", "structure": {"cell": {"a": 12.822, "b": 11.415, "c": 6.241, "beta": 109.68}, "sites": [["Cu", "4a", 0, 0.166, 0], ["Fe", "4a", 0.1974, 0.4103, 0.0454], ["Fe", "4a", 0.3021, 0.0965, 0.4359], ["Cl", "4a", 0.1136, 0.096, 0.335], ["Cl", "4a", 0.1239, 0.2419, 0.8551], ["Cl", "4a", 0.125, 0.4225, 0.3425], ["Cl", "4a", 0.368, 0.0764, 0.1352], ["Cl", "4a", 0.3706, 0.2615, 0.6417], ["Cl", "4a", 0.3859, 0.4065, 0.1594]], "relaxed_in": "r²SCAN+U+rVV10 (U = 2.5 eV on Fe)", "starting_structure": "a calculated one from the Alexandria database"}, "values": {"electron_mass_mₑ": 43, "electron_masses_by_direction_mₑ": {"at 3° from the normal to the bc plane": 30, "along b": 40, "at 3° from c": "over 50"}, "electron_density_of_states_mass_mₑ": 15, "effective_density_of_conduction_states_at_300_K_per_cm3": 1.4e+21, "conduction_bottom_at": "zone-boundary point k = (0.5, 0.5, 0)", "distance_to_the_next_conduction_band_of_its_spin_eV": 2.07, "hole_mass_mₑ": 17, "hole_masses_by_direction_mₑ": {"at 2° from the normal to the bc plane": 13, "along b": 13, "at 2° from c": 36}, "hole_density_of_states_mass_mₑ": 12, "effective_density_of_valence_states_at_300_K_per_cm3": 1e+21, "valence_top_at": "zone-boundary point k = (0.5, 0.5, −0.5)", "distance_to_the_next_valence_band_of_its_spin_eV": 0.03}, "ground_state": {"method": "r²SCAN+U+rVV10", "program": "dft", "energy_above_hull_meV_per_atom": 100, "magnetic_order": "antiferromagnetic"}, "notes_on_the_results": {"notes": ["Electrons, whose edge lies at the zone-boundary point k = (0.5, 0.5, 0): 29.6 mₑ at 3° from the normal to the bc plane, 39.7 along b and 100 at 3° from c, with a harmonic mean of 43.5. Their density-of-states mass, with all bands and valleys, is 14.8 mₑ. At the edge's own wavevector, the next band of its spin lies 2.17 eV higher. Among the states within 0.1 eV of the edge, that vertical distance falls to about 2.07 eV.", "HSE06 puts the valence top at zone-boundary point k = (1, 0, −0.5), so the holes' masses may differ from these.", "The gap of these bands, 0.60 eV, is well under HSE06's, 1.35, but HSE06 can overstate the gaps of such compounds, so either may be the nearer.", "The real crystal may be a metal, without these band edges.", "The remaining notes are on the crystal's structure and ground state.", "The crystal's relaxation began in space group C2/c with 18 atoms in the primitive cell, and didn't keep that symmetry.", "In rougher runs, whose k-points may differ, another magnetic order lies only 1.0 meV per Cu or Fe atom below the one that is given, and has a gap in r²SCAN+U+rVV10 that is about 0.3 eV narrower.", "The crystal has moments on Cu, which has no U, and in our tests on such compounds the gap in r²SCAN+U+rVV10 was typically a third of HSE06's."], "on_the_method": {"known_error": "We have no test on magnets or on bands as narrow as its electrons' and holes', whose masses depend strongly on the functional and the U, and whose real carriers often hop as small polarons."}}, "run_times": {"this_property": ["r²SCAN+U+rVV10 single point with band energies, 4 runs (18 atoms, 96 k-points, spin-polarised): from 88 s (bands at 61 k-points) to 3.3 min (bands at 320 k-points) on 16 vCPUs (Intel Xeon), summing to 10 min.", "BoltzTraP2, band interpolation and Boltzmann transport (18 atoms, 6 bands, 323 irreducible k-points): 3 s on 4 vCPUs (Intel Xeon).", "Together these used 2.8 vCPU-hours."]}}